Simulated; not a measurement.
{"formula": "TlNi2Se2", "space_group": "I4/mmm", "property": "Bader charges", "method": {"name": "r²SCAN, with Bader's analysis of the density", "program": "our DFT code", "known_error": "In our tests on over 100 crystals, our DFT code's and VASP's mean charges of an element differed by 0.01 e in the median, and by about 0.3 e at most, in perchlorates, where our DFT code's match a calculation with all the electrons."}, "notes": ["A Bader charge is not an oxidation state: in a salt it's usually smaller, and in an alloy it also counts how the atoms share the space.", "Our own script averages the atoms' charges, and gives any maximum of the density on a bond between two like atoms of a non-metal or metalloid to those atoms.", "Electrons between the atoms, as in an electride, count as an atom's unless the density has a maximum there.", "The values leave out spin–orbit coupling.", "The remaining notes are on the crystal's structure and ground state.", "r²SCAN can give a metal moments that are too large, or that the real one lacks, and can choose the wrong order."], "caution": "The crystal's structure or ground state is in some doubt; see the notes after the results.", "values": {"mean_charges_e": {"Tl": 0.55, "Ni": 0.36, "Se": -0.64}, "mean_basin_volumes_Å3": {"Tl": 28.0, "Ni": 12.2, "Se": 24.4}}, "structure": {"cell": {"a": 3.721, "c": 14.603}, "sites": [["Tl", "2a", 0, 0, 0], ["Ni", "4d", 0, 0.5, 0.25], ["Se", "4e", 0, 0, 0.3517]], "relaxed_in": "r²SCAN", "starting_structure": "a measured one from the Crystallography Open Database"}, "ground_state": {"method": "r²SCAN", "program": "our DFT code", "energy_above_hull_meV_per_atom": 39, "magnetic_order": "antiferromagnetic"}, "notes_on_the_results": {"notes": ["The remaining notes are on the crystal's structure and ground state.", "Its cell's c ends 9% longer than in the measured structure from which it began, which is beyond the usual error."]}, "run_times": {"this_property": ["Our DFT code, r²SCAN single point with Bader charges (10 atoms, 512 k-points, spin-polarised): 26 s on 16 vCPUs (AMD EPYC)."]}}